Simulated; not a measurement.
{"title": "Diffusion of Al through Rh, by vacancies", "series": ["Al in elemental metals, on the host's site", "Guests in Rh, on the host's site"], "method": "Plane-wave PAW DFT in our DFT code, in a neutral periodic cell of the ideal crystal, of fixed size, at 0 K, with no zero-point energy or spin–orbit coupling. The learned potential PET-OMat-S 1.0 proposed starting structures, and gives none of the values. r²SCAN relaxed them with quicker settings: a 2×2×2 k-mesh, a smearing of 0.2 eV, coarser grids, larger cores for a host's late metals, and plane waves that fade out around 390 eV. r²SCAN's energies are single points at those structures, on a 6×6×6 mesh (interpolated from a coarser one) with that cutoff at 450 eV and a search for lower electronic and magnetic states, and are extrapolated from a smearing of 0.1 eV to none. PBEsol, RPBE and optB86b-vdW gave single points on the coarse mesh, with spin only where r²SCAN has moments and with those structures stretched to each one's own lattice, and take r²SCAN's correction for the mesh.", "search": "The potential found 4 forms and tried 20 paths between them. r²SCAN then made 5 relaxations, screened the saddles that could matter by single points, and made 3 climbing-image elastic bands, from bent starts. No saddle's vibrations were calculated. The search allows one vacancy, within 4.9 Å of the guest, and at most one host atom on a wrong site, so it leaves out clusters of vacancies. This is diffusion through the perfect lattice, while in a real film grain boundaries are often much faster.", "definitions": "The migration barrier is the highest saddle of the lowest path found on which the guest can travel without end, over the defect's lowest form. The pair has to travel as a whole, so the vacancy must also get round the guest, or leave it and come back. A binding energy is positive where the two attract. The activation energies are the highest saddle over the lone guest on its site, with and without the cost of making the vacancy, and hold at low temperature while few guests are paired. But where a vacancy costs less than the binding energy, most guests on these sites are paired in equilibrium, so the one with equilibrium vacancies counts from the pair, and equals the migration barrier. Clusters aren't allowed for. A guest that prefers another sort of site has to pay that difference too. A removed host atom joins the host. A relaxation volume is by how much the defect would swell a free crystal, and directions are on the conventional cell's three axes.", "known_errors": "Against measurements, the main method's activation energies were 7% off on average (0.23 eV, and at worst 32% too low, for Pt in Pt) for self-diffusion in 9 metals, and 6% off on average (0.22 eV, and at worst 17% too high, for Al in Zr) for 14 solutes in Ni, W, Ti and Zr. Differences between guests in one host were off by 0.28 eV, which is 74% of their mean size, and 10 of the 11 over 0.3 eV had the right sign. That misses our mark for the differences. The barrier wasn't checked apart from the other terms. In tests, a final mesh 1.6 times as dense moved 9 barriers by 0.01 eV on average (0.4% of their size, and 0.03 eV at most), and 21 vacancies' formation energies by 0.03 eV on average (1.4% of their size, and 0.13 eV at most). Cells of twice the size moved 14 barriers by 0.09 eV on average (3.0% of their size, and 0.39 eV at most), and 12 vacancies' formation energies by 0.07 eV on average (2.3% of their size, and 0.29 eV at most). VASP in our DFT code's place moved 7 barriers by 0.01 eV on average (0.3% of their size, and 0.02 eV at most), and 4 vacancies' formation energies by 0.01 eV on average (0.3% of their size, and 0.02 eV at most). The search can miss a lower path or form. Of 53 routes that a test searched again, twice as hard and with other potentials, 4 ended with a saddle or a resting form over 0.1 eV lower, and 2 with one that much higher, by up to 23% of the barrier. Binding energies are less sure in proportion. The denser mesh moved 7 of them by 0.03 eV on average (9% of their size, and 0.06 eV at most), and the larger cells moved 10 by 0.04 eV (10%, and 0.14 eV at most).", "host": {"name": "Rh", "structure": "face-centred cubic", "space_group": "Fm-3m (225)", "r²SCAN lattice constants, Å": [3.801, 3.801, 3.801], "r²SCAN bulk modulus, GPa": 280, "supercell": "108 sites, at least 11.4 Å from their images"}, "values": {"migration barrier, eV": {"r²SCAN": 1.63, "PBEsol": 1.84, "RPBE": 1.5, "optB86b-vdW": 1.66}, "vacancy's formation energy, eV": {"r²SCAN": 1.84, "PBEsol": 2.17, "RPBE": 1.76, "optB86b-vdW": 2.04}, "activation energy with equilibrium vacancies, eV": {"r²SCAN": 3.49, "PBEsol": 3.94, "RPBE": 3.22, "optB86b-vdW": 3.64}, "binding energy of the lowest pair, eV": {"r²SCAN": -0.01, "PBEsol": 0.08, "RPBE": 0.04, "optB86b-vdW": 0.06}, "activation energy at a fixed concentration of vacancies, eV": {"r²SCAN": 1.64, "PBEsol": 1.77, "RPBE": 1.46, "optB86b-vdW": 1.6}, "r²SCAN binding energy of a pair 4.66 Å apart, partly with the quicker settings, eV": -0.02, "the path's highest hop that moves the guest": {"in which": "the guest moves 2.56 Å", "its top over the lowest pair, eV": {"r²SCAN": 0.75, "PBEsol": 0.78, "RPBE": 0.7, "optB86b-vdW": 0.71}}, "directions": "That barrier is for travel in all three dimensions.", "agreement": "r²SCAN, PBEsol, RPBE and optB86b-vdW put the migration barrier from 1.50 to 1.84 eV, a spread of 21% of r²SCAN's value."}, "rates": {"about": "Each is log₁₀ of a rate in s⁻¹, as ν exp(−E/kT) with that functional's energy. ν is 3.2 THz, the frequency in a sine-shaped well of the limiting hop's r²SCAN height, length and mass. That leaves out the entropy and the number of equivalent hops, which can add two or more decades, and an error of 0.1 eV is 0.75 decades at 400 °C.", "one pair's passages over the highest saddle": {"100 °C": {"r²SCAN": -9.5, "PBEsol": -12.4, "RPBE": -7.8, "optB86b-vdW": -9.9}, "400 °C": {"r²SCAN": 0.3, "PBEsol": -1.3, "RPBE": 1.3, "optB86b-vdW": 0.1}, "800 °C": {"r²SCAN": 4.9, "PBEsol": 3.9, "RPBE": 5.4, "optB86b-vdW": 4.7}}, "one guest atom's, with equilibrium vacancies": {"100 °C": {"r²SCAN": -34.6, "PBEsol": -40.6, "RPBE": -30.9, "optB86b-vdW": -36.7}, "400 °C": {"r²SCAN": -13.6, "PBEsol": -17.0, "RPBE": -11.6, "optB86b-vdW": -14.8}, "800 °C": {"r²SCAN": -3.9, "PBEsol": -6.0, "RPBE": -2.6, "optB86b-vdW": -4.6}}}, "the lowest form, in r²SCAN": {"form": "The guest is on a site of Rh, 0.07 Å from its centre. Empty site: Rh (2.6 Å from the guest).", "guest's nearest atoms' distances, Å": {"Rh": [2.64, 2.64, 2.64, 2.64, 2.67, 2.67, 2.71, 2.71, 2.71, 2.71, 2.74]}, "guest's Bader charge, e": 2.06, "guest's Bader volume, Å³": 5.5, "guest's moment, μB": 0.0, "relaxation volume, Å³": -4.8, "atoms around the guest (x y z from it, Å)": "Rh 0.02 -1.85 -1.88; Rh 0.02 -1.85 1.88; Rh -1.85 0.02 -1.88; Rh -1.85 0.02 1.88; Rh 1.92 -1.85 0.00; Rh -1.85 1.92 0.00; Rh 1.94 0.05 1.89; Rh 1.94 0.05 -1.89; Rh 0.05 1.94 -1.89; Rh 0.05 1.94 1.89; Rh 1.93 1.94 0.00"}, "the highest saddle, in r²SCAN": {"on a hop in which": "an atom of Rh moves 2.62 Å", "that atom's nearest atoms' distances, Å": {"Al": [2.4], "Rh": [2.45, 2.48, 2.56, 2.81, 2.81, 3.03, 3.03]}, "guest's nearest atoms' distances, Å": {"Rh": [2.4, 2.53, 2.53, 2.6, 2.62, 2.62, 2.67, 2.67, 2.73, 2.73, 2.85]}, "guest's Bader charge, e": 2.11, "guest's Bader volume, Å³": 4.9, "guest's moment, μB": 0.0, "relaxation volume, Å³": -2.7, "atoms around the guest (x y z from it, Å)": "Rh -2.00 -0.94 -0.94; Rh 1.72 -0.07 1.85; Rh 1.72 1.85 -0.07; Rh -0.20 1.83 1.83; Rh 1.71 -1.98 -0.06; Rh 1.71 -0.06 -1.98; Rh -0.23 1.79 -1.97; Rh -0.23 -1.97 1.79; Rh -2.10 -0.12 1.74; Rh -2.10 1.74 -0.12; Rh -0.08 -2.02 -2.02"}, "path": {"about": "Energies here are r²SCAN's with the quicker settings, over form A, which is the lowest with the final ones. These hops can be repeated without end, and each round advances the guest by 1.34 Å along [1 0 1] on average.", "forms": {"A": {"energy, eV": 0.0, "form": "The guest is on a site of Rh, 0.07 Å from its centre. Empty site: Rh (2.6 Å from the guest)."}}, "hops": [{"from": "A", "to": "A", "in which": "an atom of Rh moves 2.62 Å", "top, eV": 1.54}, {"from": "A", "to": "A", "in which": "the guest moves 2.56 Å", "top, eV": 0.75}]}, "run_times": ["r²SCAN relaxation of the perfect supercell, in our DFT code (108 atoms): 53 s on 16 vCPUs (AMD EPYC).", "r²SCAN single points at the full cutoff, on the fine mesh with a search for lower electronic states, and on the coarse mesh, in our DFT code, 7 runs (107 to 108 atoms): 690 to 1,560 s each on 16 vCPUs (AMD EPYC).", "single points in PBEsol, RPBE, optB86b-vdW, in our DFT code, 4 runs (107 to 108 atoms): 174 to 1,194 s each on 8 vCPUs (AMD EPYC).", "relaxations of a reference crystal or molecule in each functional, in our DFT code, 4 runs (1 to 4 atoms): 5 to 12 s each on 8 vCPUs (AMD EPYC).", "a search for forms and paths with the learned potential PET-OMat-S 1.0, which only proposes structures (107 atoms): 182 s on 8 vCPUs (AMD EPYC).", "a stretch of the search for the lowest path, which is many r²SCAN relaxations and elastic bands, in our DFT code (107 atoms): 988 s on 16 vCPUs (AMD EPYC).", "a search for single sites' forms with the learned potential PET-OMat-S 1.0, which only proposes structures, 2 runs (107 to 108 atoms): 76 to 90 s each on 4 vCPUs (AMD EPYC, Intel Xeon).", "r²SCAN relaxations of one site, in our DFT code, 2 runs (107 to 108 atoms): 56 to 93 s each on 8 vCPUs (AMD EPYC)."]}